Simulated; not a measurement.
{"formula": "Ti2AlC", "space_group": "P6_3/mmc", "property": "sound speeds, the Debye temperature, and rough estimates of the thermal conductivity", "method": {"name": "Christoffel's equation for sound, starting from the crystal as relaxed in r²SCAN+D3", "program": "dft", "run_in": "r²SCAN+D3", "by_quantity": ["Debye temperature, longitudinal speed of sound, transverse speed of sound: r²SCAN+D3, from the elastic constants"], "in_general": "The elastic constants, from strained cells in the ground state's own method, give the speeds and the Debye temperature. Cahill's model gives the conductivity of a glass, and Slack's formula a rough one for the crystal, with no scattering calculated and the anharmonicity guessed from Poisson's ratio. In our test on 51 measured crystals, with r²SCAN's elastic constants, Slack's was typically off by a factor of 2.6, either way. The ground state's own program gives the stresses. Our own scripts fit the elastic constants to them, and apply the published formulas."}, "structure": {"cell": {"a": 3.039, "c": 13.636}, "sites": [["Ti", "4f", "1/3", "2/3", 0.584], ["Al", "2c", "1/3", "2/3", 0.25], ["C", "2a", 0, 0, 0]], "relaxed_in": "r²SCAN+D3", "starting_structure": "a calculated one from the Materials Project"}, "values": {"longitudinal_sound_speed_of_a_polycrystal_in_km/s": 8.88, "shear_sound_speed_of_a_polycrystal_in_km/s": 5.59, "Debye_mean_of_the_sound_speeds_in_km/s": 6.15, "highest_sound_speed_in_any_direction_in_km/s": 9.03, "lowest_sound_speed_in_any_direction_in_km/s": 5.51, "acoustic_impedance_of_a_polycrystal_in_MRayl": 36.4, "Debye_temperature_from_the_elastic_constants_in_K": 766, "least_lattice_thermal_conductivity_at_300_K_by_Cahill's_model_in_W/(m_K)": 1.42, "lattice_thermal_conductivity_at_300_K_by_Slack's_formula_in_W/(m_K)": null}, "notes_on_the_results": {"notes": ["Sound, from the elastic constants by the DFT code's r²SCAN+D3: in a polycrystal 8.88 km/s lengthwise and 5.59 in shear, from a bulk modulus of 152 GPa, a shear modulus of 128 GPa and a density of 4.10 g/cm³. Its acoustic impedance is 36.4 MRayl.", "The three waves' speeds in km/s are 9.03, 5.70 and 5.51 along a; 8.62, 5.51 and 5.51 along c. Over all directions they range from 5.51 to 9.03.", "Debye temperature: 766 K, from a mean speed of 6.15 km/s, which is over the single crystal's directions and weights the slowest waves most.", "Cahill's model gives 1.42 W/(m K) at 300 K for the conductivity that its lattice would have as a glass, which is roughly the least that it could have.", "In r²SCAN+D3 it is a metal, whose electrons carry and scatter heat, so Slack's estimate is left out."]}, "run_times": {"this_calculation": ["r²SCAN+D3 relaxation in a fixed cell for the elastic constants, 4 runs (8 atoms, 2,420 k-points): from 9 s (3 steps) to 47 s (4 steps) on 16 vCPUs (AMD EPYC), summing to 1.9 min."]}}